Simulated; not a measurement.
{"title": "Hydrogen abstraction by a radical, on α-cristobalite SiO₂(101) with 4.9 single silanols per nm²: first Sb(NMe₂)₃ binds at O–H and loses NMe₂ as HNMe₂; and in this step the radical H takes a hydrogen from the grafted group's NMe₂", "sort": "hydrogen abstraction by a radical", "process": "Steps of this sort occur in a plasma's half-cycle of atomic layer deposition. These molecules and this surface are one of many combinations that were calculated for comparison, and need not be a working process.", "equation": "O–Sb(NMe₂)₂* + H → O–Sb(NMe₂)(NMeCH₂)* + H₂", "notation": "A star marks what is bound to the surface. The atoms before a grafted atom count the surface's hydrogens that its ligands have taken, and it may be bonded to more. NMe₂ is dimethylamido.", "surface": "α-cristobalite SiO₂(101) with 4.9 single silanols per nm², carrying the product of O–H* + Sb(NMe₂)₃ → O–Sb(NMe₂)₂* + HNMe₂. Its Sb atom is bonded to one O of the face's own", "molecules": ["Sb(NMe₂)₃, tris(dimethylamido)antimony", "H, hydrogen atom"], "series": [{"series": "on α-cristobalite SiO₂(101) with 4.9 single silanols per nm²: first M(NMe₂)₃ binds at O–H and loses NMe₂ as HNMe₂; and in this step the radical H takes a hydrogen from the grafted group's NMe₂", "what_changes": "the central atom M", "here": "Sb"}, {"series": "on α-cristobalite SiO₂(101) with 4.9 single silanols per nm²: first SbL₃ binds at O–H and loses L as HL; and in this step the radical H takes a hydrogen from the grafted group's L", "what_changes": "the ligand L", "here": "NMe₂"}, {"series": "on α-cristobalite SiO₂(101) with 4.9 single silanols per nm²: first Sb(NMe₂)₃ binds at O–H and loses NMe₂ as HNMe₂; and in this step the radical R takes a hydrogen from the grafted group's NMe₂", "what_changes": "the radical R", "here": "H"}], "method": {"slab": "The slab was cut from the bulk crystal, with two sheets of tetrahedra. Its lowest layers are held at the bulk's places, and their cut bonds are capped with H. Its top was annealed with the learned potential PET-MAD-S 1.6, and r²SCAN+rVV10 then chose among several forms. The cell has r²SCAN+rVV10's own lattice constants. For this record DFT relaxed all but the 40 held atoms of the slab's 130 (Si₃₂SbC₄H₂₇N₂O₆₄), in a periodic cell of 12.86 by 12.86 Å at 99° (1.63 nm²) that is 25 Å high.", "dft": "Plane-wave PAW DFT in our DFT code, with a cutoff of 540 eV (around which the plane waves fade out), the Γ point alone, Gaussian smearing of 0.01 eV and a dipole correction. Each gas is one molecule in a box, at the same cutoff. Structures were converged on r²SCAN+rVV10's own forces, to 0.03 eV/Å unless a doubt says otherwise, by our optimiser, in which a learned potential only chooses the next point. Each energy is then a single point with a search for lower electronic states, magnetic ones included. The values in HSE06-D3(BJ), rev-vdW-DF2, RPBE and ωB97M-V are such single points on r²SCAN+rVV10's structures, and not those methods' own minima or saddles. RPBE has no dispersion term, so can put a state that dispersion binds, as it does a large adsorbed molecule, far too high.", "search": "The radical was set down by rule at the 2 most open sites, and the path was sought in DFT from there, with no wider search. Each saddle has a negative curvature in DFT, and was followed down on both sides. Another path, or another reaction altogether, may exist.", "zero_point_terms": "They are harmonic, from the vibrations of 6 atoms at and around the reacting bonds, with all the others held. Each is for r²SCAN+rVV10's own states, and needn't suit a method whose value is between others.", "warnings": "The optimiser's points go through the program's interface for dynamics, which can warn of a trajectory's energy whenever the search jumps to an unrelated structure. A real change of electronic state at a given structure shows against its single point, and is then listed as a doubt."}, "known_errors": ["This sort of step hasn't been checked against measurements. Where 17 of our saddles' energies from the gas were set against experiments, mostly for small molecules on silicon and metals, r²SCAN+rVV10 was off by 0.38 eV on average (70% of their mean size), and too low in 16. On the same structures the error was 0.30 eV (55%) in rev-vdW-DF2, 0.28 eV (51%) in RPBE.", "On our structures, mostly of non-metals, VASP's single points repeated 133 of r²SCAN+rVV10's barriers to 0.008 eV on average (1% of their mean size), and 159 reaction energies to 0.012 eV (1%). A finer k-mesh moved such values by under 0.01 eV on average (under 1%), and by 0.17 eV at most.", "Energies are electronic ones, extrapolated to no smearing, with no zero-point, thermal or entropy terms and no spin–orbit coupling. They hold for this slab and coverage, and the slab's size wasn't varied for this case."], "reacting_bonds": {"site_and_mechanism": "from a CH₃ bonded to one N", "bonds_to_form": ["H131–H126"], "bonds_to_break": ["C122–H126"]}, "outcome": "One saddle was found on the path. The path's largest rise is from intermediate 1 to the products apart.", "values": [{"quantity": "barrier", "definition": "The energy of the saddle less that of the path's start. That minimum lies above the reactants apart in HSE06-D3(BJ) and ωB97M-V, so there the rise from the gas is larger.", "eV": {"r²SCAN+rVV10": 0.01, "HSE06-D3(BJ)": 0.03, "rev-vdW-DF2": -0.04, "RPBE": -0.03, "ωB97M-V": 0.08}, "agreement": "The slab's 4 methods with dispersion disagree on the sign, and span 0.12 eV.", "zero_point_term_to_add_eV": {"r²SCAN+rVV10": -0.07}}, {"quantity": "saddle's energy from the gas", "definition": "The energy of the saddle less that of the reactants apart. It's negative where the saddle lies below the gas's level.", "eV": {"r²SCAN+rVV10": -0.08, "HSE06-D3(BJ)": 0.09, "rev-vdW-DF2": -0.17, "RPBE": 0.03, "ωB97M-V": 0.25}, "agreement": "The slab's 4 methods with dispersion disagree on the sign, and span 0.42 eV.", "zero_point_term_to_add_eV": {"r²SCAN+rVV10": -0.05}}, {"quantity": "reverse barrier", "definition": "The energy of the saddle less that of intermediate 1. In RPBE, another of the path's saddles or minima gives a larger value, which is the one given.", "eV": {"r²SCAN+rVV10": 0.64, "HSE06-D3(BJ)": 0.61, "rev-vdW-DF2": 0.68, "RPBE": 0.77, "ωB97M-V": 0.76}, "agreement": "The slab's 4 methods with dispersion span 0.15 eV, or 23% of r²SCAN+rVV10's value.", "zero_point_term_to_add_eV": {"r²SCAN+rVV10": -0.01}}, {"quantity": "largest rise", "definition": "Each method's own largest rise from one state to a later one, between the reactants and the products, among the states that it calculated. In r²SCAN+rVV10 it's from intermediate 1 to the products apart.", "eV": {"r²SCAN+rVV10": 0.05, "HSE06-D3(BJ)": 0.09, "rev-vdW-DF2": 0.05, "RPBE": 0.06, "ωB97M-V": 0.25}, "agreement": "The slab's 4 methods with dispersion span 0.20 eV.", "zero_point_term_to_add_eV": {"r²SCAN+rVV10": -0.06}}, {"quantity": "adsorption energy", "definition": "The energy of the path's start less that of the reactants apart. It's negative where the gas binds, before it reacts. That state is only where the aimed path led, and no other place was searched.", "eV": {"r²SCAN+rVV10": -0.09, "HSE06-D3(BJ)": 0.05, "rev-vdW-DF2": -0.13, "RPBE": 0.06, "ωB97M-V": 0.17}, "agreement": "The slab's 4 methods with dispersion disagree on the sign, and span 0.30 eV. RPBE, without dispersion, has the opposite sign to r²SCAN+rVV10.", "zero_point_term_to_add_eV": {"r²SCAN+rVV10": 0.01}}, {"quantity": "reaction energy", "definition": "The energy of the products apart less that of the reactants apart. It's negative where the step releases energy. The surface after was relaxed from this path's end, and may not be in its lowest form.", "eV": {"r²SCAN+rVV10": -0.67, "HSE06-D3(BJ)": -0.46, "rev-vdW-DF2": -0.79, "RPBE": -0.74, "ωB97M-V": -0.46}, "agreement": "The slab's 4 methods with dispersion agree on the sign, and span 0.33 eV, or 49% of r²SCAN+rVV10's value. RPBE, without dispersion, has the same sign as r²SCAN+rVV10.", "zero_point_term_to_add_eV": {"r²SCAN+rVV10": -0.1}}, {"quantity": "reaction energy before anything leaves", "definition": "The energy of the path's end less that of the reactants apart.", "eV": {"r²SCAN+rVV10": -0.72, "HSE06-D3(BJ)": -0.53, "rev-vdW-DF2": -0.85, "RPBE": -0.74, "ωB97M-V": -0.52}, "agreement": "The slab's 4 methods with dispersion agree on the sign, and span 0.33 eV, or 46% of r²SCAN+rVV10's value. RPBE, without dispersion, has the same sign as r²SCAN+rVV10.", "zero_point_term_to_add_eV": {"r²SCAN+rVV10": -0.03}}, {"quantity": "desorption energy of what leaves", "definition": "The energy of the products apart less that of the path's end. It includes the surface's relaxation afterwards, and no barrier to it was searched for.", "eV": {"r²SCAN+rVV10": 0.05, "HSE06-D3(BJ)": 0.07, "rev-vdW-DF2": 0.05, "RPBE": 0.0, "ωB97M-V": 0.06}, "agreement": "The slab's 4 methods with dispersion agree on the sign, and span 0.02 eV.", "zero_point_term_to_add_eV": {"r²SCAN+rVV10": -0.06}}], "rate_constants": {"about": "log₁₀ of rates in s⁻¹ over one saddle at one site, by harmonic transition-state theory. Each takes its method's energies, and r²SCAN+rVV10's quantum vibrations of the atoms that the zero-point terms cover, with those under 50 cm⁻¹ raised to that. The spread is that of the methods with dispersion. It isn't the whole error, since tunnelling, other paths, anharmonic motion and the other atoms' entropy are left out. None is given where a barrier is too low for the theory, or from a molecule that the method binds by under 3kT. They haven't been checked against measurements, and aren't rates of growth or etching.", "tables": [{"of": "From the gas over the saddle. It's for a free site and an ideal gas at 1 Torr, and holds while adsorbed molecules mostly desorb again. None is given where they would mostly fill the site.", "rates": [{"celsius": 100, "log10_per_second": {"r²SCAN+rVV10": null, "HSE06-D3(BJ)": 4.9, "rev-vdW-DF2": null, "RPBE": 5.7, "ωB97M-V": 2.7}}, {"celsius": 200, "log10_per_second": {"r²SCAN+rVV10": null, "HSE06-D3(BJ)": 4.9, "rev-vdW-DF2": null, "RPBE": 5.5, "ωB97M-V": 3.2}}, {"celsius": 300, "log10_per_second": {"r²SCAN+rVV10": null, "HSE06-D3(BJ)": 5.0, "rev-vdW-DF2": null, "RPBE": 5.5, "ωB97M-V": 3.6}}, {"celsius": 400, "log10_per_second": {"r²SCAN+rVV10": null, "HSE06-D3(BJ)": 5.0, "rev-vdW-DF2": null, "RPBE": 5.4, "ωB97M-V": 3.8}}]}]}, "notes": ["Where two minima follow each other on the path, the saddle between them wasn't located. They can differ in conformation or in bonding.", "A separate search over sites and conformers found no product of this equation alone that lies more than 0.05 eV below this path's."], "states": {"about": "All of these are r²SCAN+rVV10's, unless a key names another method. An atom's number is its place in the cell, and a bonded neighbour is any atom within about 1.3 times the sum of the covalent radii, which at a saddle can be a mere contact. Energies count from the surface before the step, with any arriving gas far away. An imaginary wavenumber is from DFT's curvature along a direction that the optimiser's model gave, so its size is a lower limit. Stiff vibrations are the harmonic ones above 1300 cm⁻¹, of the atoms around the reacting bonds alone. Atoms' moments are Hirshfeld's. A slab's gap and edges are those of the whole thin slab at its k-points, surface states and underside included, so they aren't the material's own. Where a molecule has no bound empty level, its LUMO is a state of its box. The dipole is the whole cell's, and is positive where its positive end is on top.", "in_order": [{"state": "the surface before the step", "is": "a minimum", "lengths_Å": {"C122–H126": 1.1}, "stiff_vibrations_per_cm": [1449, 1468, 1506, 2958, 3007, 3107], "bonded_neighbours_Å": {"C122": "H125 1.09, H127 1.10, H126 1.10, N123 1.45", "H126": "C122 1.10"}, "bader_charges_e": {"C122": 0.39, "H126": -0.01}, "gap_eV": {"r²SCAN+rVV10": 3.85, "HSE06-D3(BJ)": 4.71}, "band_edges_from_the_vacuum_eV": {"r²SCAN+rVV10": {"highest_filled": -5.26, "lowest_empty": -1.42}, "HSE06-D3(BJ)": {"highest_filled": -5.89, "lowest_empty": -1.18}}, "dipole_e_Å": 0.53}, {"state": "the arriving gas", "is": "an atom of H", "bonded_neighbours_Å": {"H131": "none"}, "bader_charges_e": {"H131": 0.0}, "moments_muB": {"molecule": 1.0, "H131": 1.0}}, {"state": "the path's start", "is": "a minimum", "energy_eV": -0.09, "lengths_Å": {"H131–H126": 1.43, "C122–H126": 1.14}, "stiff_vibrations_per_cm": [1411, 1445, 1467, 2331, 3002, 3118], "bonded_neighbours_Å": {"C122": "H125 1.09, H127 1.10, H126 1.14, N123 1.43", "H126": "C122 1.14", "H131": "none"}, "bader_charges_e": {"C122": 0.37, "H126": 0.03, "H131": -0.08}, "moments_muB": {"cell": 1.0, "H131": 0.7, "C122": 0.11}, "gap_eV": {"r²SCAN+rVV10": 2.36, "HSE06-D3(BJ)": 3.25}, "dipole_e_Å": 0.46}, {"state": "the saddle", "is": "a saddle", "energy_eV": -0.08, "lengths_Å": {"H131–H126": 1.12, "C122–H126": 1.23}, "angles_deg": {"C122–H126–H131": 179}, "imaginary_wavenumber_per_cm": 766, "stiff_vibrations_per_cm": [1309, 1359, 1418, 1472, 3007, 3128], "bonded_neighbours_Å": {"C122": "H125 1.09, H127 1.10, H126 1.23, N123 1.41", "H126": "C122 1.23", "H131": "none"}, "bader_charges_e": {"C122": 0.36, "H126": 0.07, "H131": -0.13}, "moments_muB": {"cell": 1.0, "H131": 0.52, "C122": 0.21}, "gap_eV": {"r²SCAN+rVV10": 2.02, "HSE06-D3(BJ)": 2.79}, "dipole_e_Å": 0.41}, {"state": "intermediate 1", "is": "a minimum", "energy_eV": -0.72, "lengths_Å": {"H131–H126": 0.74, "C122–H126": 4.07}, "stiff_vibrations_per_cm": [1479, 3147, 3273, 4400], "bonded_neighbours_Å": {"C122": "H125 1.08, H127 1.08, N123 1.36", "H126": "H131 0.74", "H131": "H126 0.74"}, "bader_charges_e": {"C122": 0.41, "H126": 0.02, "H131": -0.01}, "moments_muB": {"cell": 1.0, "C122": 0.52, "Sb112": 0.13, "N123": 0.13}, "gap_eV": {"r²SCAN+rVV10": 1.52, "HSE06-D3(BJ)": 2.08}, "dipole_e_Å": 0.62}, {"state": "the path's end", "is": "a minimum", "energy_eV": -0.72, "lengths_Å": {"H131–H126": 0.74, "C122–H126": 4.47}, "stiff_vibrations_per_cm": [1479, 3149, 3271, 4386], "bonded_neighbours_Å": {"C122": "H125 1.08, H127 1.08, N123 1.36", "H126": "H131 0.74", "H131": "H126 0.74"}, "bader_charges_e": {"C122": 0.41, "H126": 0.02, "H131": -0.02}, "moments_muB": {"cell": 1.0, "C122": 0.52, "N123": 0.13, "Sb112": 0.12}, "gap_eV": {"r²SCAN+rVV10": 1.52, "HSE06-D3(BJ)": 2.08}, "dipole_e_Å": 0.61}, {"state": "the surface after the step", "is": "a minimum", "stiff_vibrations_per_cm": [1479, 3150, 3273], "bonded_neighbours_Å": {"C122": "H125 1.08, H127 1.08, N123 1.36"}, "bader_charges_e": {"C122": 0.41}, "moments_muB": {"cell": 1.0, "C122": 0.52, "Sb112": 0.13, "N123": 0.13}, "gap_eV": {"r²SCAN+rVV10": 1.52, "HSE06-D3(BJ)": 2.08}, "band_edges_from_the_vacuum_eV": {"r²SCAN+rVV10": {"highest_filled": -3.38, "lowest_empty": -1.86}, "HSE06-D3(BJ)": {"highest_filled": -3.72, "lowest_empty": -1.64}}, "dipole_e_Å": 0.62}, {"state": "the leaving gas", "is": "a molecule of H₂", "lengths_Å": {"H131–H126": 0.74}, "stiff_vibrations_per_cm": [4433], "bonded_neighbours_Å": {"H126": "H131 0.74", "H131": "H126 0.74"}, "bader_charges_e": {"H126": 0.0, "H131": 0.0}, "homo_lumo_gap_eV": {"r²SCAN+rVV10": 10.91, "HSE06-D3(BJ)": 11.49}}]}, "structures": {"about": "Positions in Å of the reacting groups and the atoms that hold them, with the vacuum along +z. The slab is periodic in its plane, so two bonded atoms may be printed a cell apart. The minima and saddles are r²SCAN+rVV10's.", "the path's start": "C122 -1.11 11.67 15.65; N123 -0.03 10.88 16.17; H125 -0.79 12.27 14.80; H126 -1.53 12.38 16.44; H127 -1.95 11.04 15.34; H131 -2.02 13.24 17.47", "the saddle": "C122 -1.10 11.63 15.64; N123 -0.02 10.87 16.16; H125 -0.79 12.27 14.81; H126 -1.55 12.39 16.49; H127 -1.96 11.01 15.37; H131 -1.96 13.08 17.28", "the path's end": "C122 -1.07 11.46 15.65; N123 -0.01 10.75 16.14; H125 -0.90 12.17 14.85; H126 -3.24 15.35 16.05; H127 -2.07 11.20 15.96; H131 -3.31 15.84 16.61"}, "run_times": ["search for the lowest product with the learned potential PET-MAD and D3(BJ), 2 runs (131 to 140 atoms): 454 to 741 s each on 16 vCPUs (AMD EPYC, Intel Xeon).", "first guesses at the step's saddles with the learned potential PET-MAD and D3(BJ) (140 atoms): 758 s on 16 vCPUs (AMD EPYC).", "relaxations with a learned potential, and not DFT (130 atoms): 64 s on one shared H100.", "checks of the proposed structures with the learned potential PET-MAD and D3(BJ) (140 atoms): 97 s on 8 vCPUs (AMD EPYC).", "r²SCAN+rVV10 relaxation in our DFT code, with the learned potential PET-MAD choosing the steps, 11 runs (112 to 130 atoms): 32 to 1,529 s each on 16 vCPUs (AMD EPYC, Intel Xeon).", "r²SCAN+rVV10 single point in our DFT code, with a search for lower electronic states, 15 runs (112 to 131 atoms): 43 to 333 s each on 16 vCPUs (AMD EPYC, AMD EPYC 9755, Intel Xeon, Intel Xeon 6975P-C).", "r²SCAN+rVV10 relaxation of a molecule in our DFT code, with the learned potential PET-MAD choosing the steps (28 atoms): 65 s on 16 vCPUs (Intel Xeon).", "r²SCAN+rVV10 single point of a molecule in our DFT code, with a search for lower electronic states (28 atoms): 39 s on 16 vCPUs (Intel Xeon).", "r²SCAN+rVV10 relaxation of a molecule in our DFT code, with the learned potential PET-MAD choosing the steps, 2 runs (1 to 2 atoms): 14 to 27 s each on 8 vCPUs (AMD EPYC).", "r²SCAN+rVV10 single point of a molecule in our DFT code, with a search for lower electronic states, 2 runs (1 to 2 atoms): 27 to 47 s each on 8 vCPUs (AMD EPYC, AMD EPYC 9755).", "r²SCAN+rVV10 search for saddles and their ends in our DFT code, with the learned potential PET-MAD choosing the steps (131 atoms): 2,092 s on 16 vCPUs (AMD EPYC).", "rev-vdW-DF2 single point of a molecule in our DFT code, with a search for lower electronic states, 2 runs (1 to 2 atoms): 17 to 20 s each on 8 vCPUs (AMD EPYC, Intel Xeon).", "RPBE single point of a molecule in our DFT code, with a search for lower electronic states, 2 runs (1 to 2 atoms): 7 to 10 s each on 8 vCPUs (AMD EPYC, Intel Xeon).", "HSE06-D3(BJ) single point of a molecule in our DFT code, with a search for lower electronic states, 2 runs (1 to 2 atoms): 9 to 16 s each on 8 vCPUs (AMD EPYC, Intel Xeon).", "ωB97M-V single point of a molecule in our DFT code, with a search for lower electronic states, 2 runs (1 to 2 atoms): 31 to 60 s each on 8 vCPUs (AMD EPYC, Intel Xeon).", "rev-vdW-DF2 single point in our DFT code, with a search for lower electronic states (130 atoms): 44 s on 16 vCPUs (AMD EPYC).", "RPBE single point in our DFT code, with a search for lower electronic states (130 atoms): 30 s on 16 vCPUs (AMD EPYC).", "HSE06-D3(BJ) single point in our DFT code, with a search for lower electronic states (130 atoms): 15 s on one H100.", "ωB97M-V single point in our DFT code, with a search for lower electronic states (130 atoms): 27 s on one H100.", "rev-vdW-DF2 single points on 5 structures in our DFT code, with a search for lower electronic states (131 atoms): 493 s on 16 vCPUs (AMD EPYC 9755).", "RPBE single points on 5 structures in our DFT code, with a search for lower electronic states (131 atoms): 488 s on 16 vCPUs (Intel Xeon).", "HSE06-D3(BJ) single points on 5 structures in our DFT code, with a search for lower electronic states (131 atoms): 85 s on one H100.", "ωB97M-V single points on 5 structures in our DFT code, with a search for lower electronic states (131 atoms): 159 s on one H100.", "r²SCAN+rVV10 force constants by finite differences in our DFT code, 6 runs (129 to 131 atoms): 262 to 956 s each on 16 vCPUs (AMD EPYC, AMD EPYC 9755, Intel Xeon, Intel Xeon 6975P-C).", "r²SCAN+rVV10 force constants by finite differences in our DFT code, 2 runs (1 to 2 atoms): 34 to 47 s each on 8 vCPUs (AMD EPYC, Intel Xeon)."]}